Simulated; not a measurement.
{"formula": "LaAuN", "space_group": "P4/nmm", "property": "Mössbauer parameters", "of": {"nucleus": "197Au"}, "method": {"name": "r²SCAN", "program": "dft", "known_error": "Those of linear gold(I) were 11 to 38% too small, and those of square-planar gold(III) up to 1.9 mm/s off, most of all where the measured one is near zero."}, "notes": ["Spin–orbit coupling is left out, which can move the gradients at and beside Au. In our tests it moved some heavy elements' by next to nothing, and Bi's in Bi₂Se₃ by over half."], "values": {"sites": {"Au": {"isomer_shift_mm_per_s": null, "quadrupole_splitting_mm_per_s": -2.79, "Vzz_1e21_V_per_m2": -26.3, "asymmetry": 0, "Vzz_axis": "along c (towards a neighbouring N)"}}}, "structure": {"origin_choice": 2, "cell": {"a": 3.675, "c": 8.161}, "sites": [["La", "2c", 0.25, 0.25, 0.1638], ["Au", "2c", 0.25, 0.25, 0.5781], ["N", "2c", 0.25, 0.25, 0.8674]], "relaxed_in": "r²SCAN", "starting_structure": "a calculated one from the Alexandria database"}, "ground_state": {"method": "r²SCAN", "program": "dft", "energy_above_hull_meV_per_atom": 36, "magnetic_order": "none"}, "notes_on_the_results": {"notes": ["The parameters are for atoms at rest. Velocities are for the γ ray of 77.3 keV. The splitting has the sign of eQVzz, for the ground level's tabulated quadrupole moment Q of +547 mb (Stone, IAEA, INDC(NDS)-0833, 2021).", "At Au the isomer shift comes out as +1.42 mm/s.", "By Löwdin's projections in the DFT code, Au's d orbitals hold 9.69 electrons, and dxy + dx²−y² − (dxz + dyz)/2 − dz² is +0.03, with z along the axis of Vzz. These counts move charge from anions to cations, so they compare only between sites with like neighbours, and to about 0.03 electron. A positive imbalance makes Vzz more positive, but uneven p orbitals, which aren't counted, often outweigh it.", "The isomer shift is against a source in Pt, from the density at the nucleus by a straight line that is fitted to the measured shifts of 12 sites. It misses those by nearly a fifth of their range, so the shift isn't given as a value."]}, "run_times": {"this_property": ["r²SCAN single point with electric field gradients (6 atoms, 3,388 k-points): 33 s on 4 vCPUs (Intel Xeon).", "r²SCAN single point with electric field gradients on a coarser k-mesh as a check (6 atoms, 1,620 k-points): 24 s on 4 vCPUs (Intel Xeon).", "r²SCAN single point (6 atoms, 768 k-points): 12 s on 4 vCPUs (AMD EPYC).", "Together these used 4.6 vCPU-minutes."]}}